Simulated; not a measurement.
{"formula": "CaY5", "space_group": "P-62m", "property": "electric field gradients and quadrupole couplings", "method": {"name": "r²SCAN", "program": "dft", "known_error": "In our tests on 74 crystals, none a known magnet or with a U, 83 quadrupole couplings lay typically 10% from the measured ones, but small ones can be far off, and in four salts with nearly degenerate d orbitals Fe's Mössbauer splittings were mostly 1.6 to 3 times too large."}, "notes": ["The gradients are for atoms at rest. Vzz is the tensor's principal value of largest size. A coupling is the size of eQVzz/h, for the isotope's tabulated quadrupole moment Q (Stone, IAEA, INDC(NDS)-0833, 2021). A site's number counts its element's sites in the structure's order.", "The gradients are those of the magnetic state, whose order, uneven filling of the orbitals or slight distortion can give a site a gradient or an asymmetry that the structure's symmetry forbids. Where it makes a site's atoms differ, the largest is given. An NQR line leaves out the hyperfine field of that order, which would split it.", "The remaining notes are on the crystal's structure and ground state.", "r²SCAN can give a metal moments that are too large, or that the real one lacks, and can choose the wrong order."], "caution": "Some of these results are doubtful; see the notes after them.", "structure": {"cell": {"a": 6.361, "c": 5.902}, "sites": [["Ca", "1a", 0, 0, 0], ["Y", "2c", "1/3", "2/3", 0], ["Y", "3g", 0.336, 0, 0.5]], "relaxed_in": "r²SCAN", "starting_structure": "a calculated one from the Alexandria database"}, "values": {"sites": {"Ca": {"Vzz_1e21_V_per_m2": 0.45, "asymmetry": 0.0, "Vzz_axis": "along c", "isotope": "43Ca", "quadrupole_coupling_size_MHz": 0.447, "highest_NQR_line_MHz": 0.096}, "Y1": {"Vzz_1e21_V_per_m2": -0.17, "asymmetry": 0.0}, "Y2": {"Vzz_1e21_V_per_m2": 1.44, "asymmetry": 0.46}}}, "ground_state": {"method": "r²SCAN", "program": "dft", "energy_above_hull_meV_per_atom": 39, "magnetic_order": "antiferromagnetic"}, "notes_on_the_results": {"notes": ["At Y1 and Y2, a coarser mesh of k-points may change the gradient by up to a quarter, or by 0.04 × 10²¹ V/m² where it is small.", "The remaining notes are on the crystal's structure and ground state.", "In its magnetic order, a distortion shifts atoms by up to 0.02 Å, which is averaged out in the structure that is given."]}, "run_times": {"this_property": ["r²SCAN single point with electric field gradients, 2 runs (12 atoms, spin-polarised): 44 s (320 k-points) and 2.0 min (600 k-points) on 16 vCPUs (Intel Xeon)."]}}